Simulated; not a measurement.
{"formula": "Hg3CdTe4", "space_group": "Pmn2_1", "property": "relaxed structure and formation energy", "method": {"name": "r²SCAN+rVV10", "program": "our DFT code", "known_error": "On compounds with a large volume per atom in our tests, it missed measured formation enthalpies by 0.06 eV per atom and volumes by 1.7% on average. Its competing phases and elements may have used any of our builds. Put on one zero, their energies agreed within 0.13 meV per atom in nine of ten, but about one magnetic run in fifty ended in another state."}, "notes": ["A learned potential took the relaxation's first steps, and DFT finished it. No distortion of lower symmetry was looked for, except any that an order of spins or orbitals brings, so the crystal may be unstable against one.", "The values with spin–orbit coupling rest on a further run, with no atom moved. All the others leave it out. In our tests on six compounds, our DFT code and VASP differed by 0.01 eV per atom on average in the coupling's effect on the formation energy.", "The hull is built from a list of measured and predicted phases of these elements, in the same method. Most of those were relaxed by a learned potential and then loosely by DFT, which in a few left the potential's cell as it was.", "A label such as Hg1 counts that element's sites, in the structure's order.", "The formation energy is relative to solid Hg, hcp Cd and trigonal Te."], "caution": "Some of these results are doubtful; see the notes after them.", "structure": {"cell": {"a": 9.207, "b": 7.975, "c": 7.572}, "sites": [["Hg", "2a", 0, 0.1663, 0], ["Hg", "4b", 0.25, 0.3329, 0.4989], ["Cd", "2a", 0, 0.8333, 0.5008], ["Te", "2a", 0, 0.1663, 0.626], ["Te", "2a", 0, 0.8331, 0.1271], ["Te", "4b", 0.2499, 0.6665, 0.6253]], "relaxed_in": "r²SCAN+rVV10", "before_relaxation": {"source": "a calculated one from the Alexandria database", "space_group": "Pmn2_1", "cell": {"a": 9.371, "b": 8.12, "c": 7.697}, "sites": [["Hg", "2a", 0, 0.1663, 0], ["Hg", "4b", 0.2497, 0.3326, 0.4985], ["Cd", "2a", 0, 0.833, 0.4996], ["Te", "2a", 0, 0.1652, 0.6251], ["Te", "2a", 0, 0.8331, 0.1262], ["Te", "4b", 0.2495, 0.6664, 0.6241]]}}, "values": {"formation_energy_eV_per_atom": -0.24, "energy_above_hull_meV_per_atom": 10, "cohesive_energy_eV_per_atom": 1.94, "band_gap_eV": 0.0, "states_at_fermi_level_per_eV_per_atom": 0.003, "unenhanced_sommerfeld_coefficient_mJ_per_K2_per_mol_of_atoms": 0.008, "density_g_per_cm3": 7.32, "volume_Å3_per_atom": 34.75, "magnetic_order": "none", "formation_energy_with_spin_orbit_eV_per_atom": -0.251, "band_gap_with_spin_orbit_eV": 0.0, "states_at_fermi_level_with_spin_orbit_per_eV_per_atom": 0.0, "dimensions_of_bonding": 3, "is_polar": true, "nearest_neighbours_Å": {"Cd–Te": 2.82, "Hg–Te": 2.83}, "neighbours": {"Hg1": "4 Te at 2.83 Å [HgTe₄ tetrahedron]", "Hg2": "4 Te at 2.83 Å [HgTe₄ tetrahedron]", "Cd": "4 Te (3 at 2.82 and 1 at 2.83 Å) [CdTe₄ tetrahedron]", "Te1": "1 Cd at 2.82 Å and 3 Hg at 2.83 Å", "Te2": "3 Hg at 2.83 Å and 1 Cd at 2.83 Å", "Te3": "1 Cd at 2.82 Å and 3 Hg at 2.83 Å"}, "lowest_mixture_of_other_formulas": [{"formula": "HgTe", "space_group": "F-43m", "share_of_atoms": 0.75, "formation_energy_eV_per_atom": -0.161, "structure_is_from": "the Materials Project"}, {"formula": "CdTe", "space_group": "F-43m", "share_of_atoms": 0.25, "formation_energy_eV_per_atom": -0.517, "structure_is_from": "the Materials Project"}], "energy_above_that_mixture_meV_per_atom": 10}, "notes_on_the_results": {"notes": ["The states at the Fermi level are averaged over about 0.1 eV. The mesh of k-points doesn't resolve so few, so they and the Sommerfeld coefficient are only rough.", "Through its 4 Te, each Hg shares corners with 8 Hg (Hg–Te–Hg 109 to 110°) and 4 Cd. Through its 4 Te, Cd shares corners with 12 Hg.", "Another structure of this formula, one from the Materials Project in space group P-43m, lies 6 meV per atom below the crystal. That structure has a formation energy of −0.246 eV per atom and 34.8 Å³ per atom, and is listed with 8 atoms in its primitive cell. On its own mesh of k-points, that structure's gap is zero in r²SCAN+rVV10.", "No lower state came from starting with parallel spins.", "Any gap is under 0.05 eV, as the valence and conduction bands touch or nearly do. They are at most 0.01 eV apart.", "With spin–orbit coupling any gap is at most 0.05 eV.", "Its bands, in r²SCAN+rVV10, touch or overlap only slightly, and that functional can close a real gap."]}, "run_times": {"relaxation_and_ground_state": ["The learned potential PET-MAD, first guess at the structure, which DFT may not use (16 atoms): 13 s on 4 vCPUs (AMD EPYC).", "Our DFT code, r²SCAN+rVV10 single point (16 atoms, 3×3×3 k-mesh, spin-polarised): 53 s on 4 vCPUs (AMD EPYC).", "Our DFT code, r²SCAN+rVV10 single point, 4 runs (16 atoms): from 12 s (72 k-points, light settings) to 30 s (160 k-points) on 16 vCPUs (AMD EPYC), summing to 78 s.", "Our DFT code, r²SCAN+rVV10 relaxation (16 atoms, 72 k-points, 5 steps): 35 s on 16 vCPUs (AMD EPYC).", "Our DFT code, r²SCAN+rVV10 single point with band energies, 2 runs (16 atoms, 96 k-points): 18 s (bands at 4 k-points) and 55 s (bands at 95 k-points) on 16 vCPUs (AMD EPYC).", "Our DFT code, r²SCAN+rVV10 single point with density of states (16 atoms, 36 k-points, 288-point k-mesh for the density of states): 31 s on 16 vCPUs (AMD EPYC).", "Our DFT code, r²SCAN+rVV10+SOC single point with density of states (16 atoms, 36 k-points, 288-point k-mesh for the density of states): 9.3 min on 16 vCPUs (AMD EPYC).", "Our DFT code, r²SCAN+rVV10+SOC single point with band energies (16 atoms, 36 k-points, bands at 11 k-points): 54 s on 16 vCPUs (AMD EPYC).", "Together these used 3.8 vCPU-hours."]}}